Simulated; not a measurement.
{"series": "F on the dangling bonds in a stack of SiO₂ on strained Si₀.₇₅Ge₀.₂₅(001)", "what_changes": "the site", "about": "These values are gathered from the members' own records, and the series may have further members that aren't given here. A pair of members is compared in the methods that have both. The methods disagree on it if two put it in opposite orders, each by more than any stated margin, and it's otherwise too close to tell if one is within that margin. Signs are counted likewise. A percentage is null where the mean size is within the margin. Agreement between methods doesn't show that they're right.", "quantities": [{"quantity": "the binding energy against the free atoms or radicals, in eV, with the Fermi level at mid-gap in Si₀.₇₅Ge₀.₂₅", "methods_and_checks": ["Plane-wave PAW DFT, with waves that fade out about a cutoff of 510 eV and end at 561, the one k-point (¼, ¼, ¼) and 0.01 eV of Gaussian smearing. The meta-GGA r²SCAN and the screened hybrid HSE06 each relaxed all the atoms, at a fixed lattice. The learned potential PET-MAD proposed the forms. Each defect is in its lowest held charge, and a group such as OH is whole unless a note says otherwise. A layer's band edges are calculated apart, in the same functional on a k-mesh, and lined up by the potential at its inner atoms. They are the bulk material's, and lack a thin layer's confinement, though a monolayer's are those of the lone sheet. A crystal's have r²SCAN's shift from spin–orbit coupling, which nothing else has, and a glass's lie in the tails of its bands. Against 10 measured activation energies of H₂'s reaction with dangling bonds and of the H's loss, with zero-point terms, HSE06 was 0.35 eV off on average (16% of their size). That missed our marks, but beat predicting no change between like cases. The others' mean misses were: HISS 0.36 eV (17%), r²SCAN 0.39 eV (18%). At the Si and Ge of a channel, its barriers counted from H₂ in the gas were on average 0.33 eV too low (21%), and its energies to free an H atom 0.48 eV too high (18%). Some of the measured barriers count from H₂ dissolved in the oxide, which could move that first error by 0.1 eV (6%) either way. Those are all in Si, SiGe, SiC or SiO₂, and no other material's, passivant's or step's energy was checked. r²SCAN's anharmonic X–H stretches were on average 2.6% from 12 measured ones, some of them on free surfaces. That failed our check, as it did no better between like cases than predicting no change. Against 10 measured levels of dangling bonds at Si and SiC under SiO₂, HSE06 was 0.58 eV off on average (28% of the gap). That failed our check, as it did no better between like cases than predicting no change. On Si its +1/0 levels were on average 0.31 eV too low (28%), and its 0/−1 levels 0.13 eV too high (12%). On SiC those of a C adatom over a second-layer C, which may not be the measured centre, were 2.01 eV too high (62%). Against 46 measured levels of main-group defects in bulk crystals, placed in the middle of such stacks' channels, HSE06 gave a value for 43, and was 0.13 eV off on average (7% of the gap). That missed our marks, but beat predicting no change between like cases. Against 24 measured levels of transition metals placed likewise, HSE06 was 0.18 eV off on average (13% of the gap). That passed our check. Against 9 measured levels in insulators, which are less surely assigned, HSE06 gave a value for 7, and was 0.54 eV off on average (8% of the insulator's calculated gap), mostly too low. That missed our marks, but beat predicting no change between like cases. Against 36 measured valence offsets at insulators, HSE06 was 0.73 eV off on average (36% of their size), mostly too low. That missed our marks, but beat predicting no change between like cases. HSE06's isotropic hyperfine couplings were a median of 22% from 9 measured ones. That missed our marks, but beat predicting no change between like cases. On SiO₂ on strained Si₀.₇₅Ge₀.₂₅(001): The disorder of so small a cell leaves a built-in field of about 0.5 V/nm in the film, in HSE06, which shifts its levels with depth. The alloy's order has two planes of pure Si and two of half Ge in turn, which a trend with depth will follow. The three planes beside interface 2 have no Ge."], "members": [{"member": "a dangling bond on O, backed by one Si, at H115, 5.4 Å into the amorphous SiO₂ from interface 1, strained Si₀.₇₅Ge₀.₂₅(001) under SiO₂", "note": "At mid-gap HSE06 has the charge −1 when bare, and −1 with the passivant. The stack was built round an H atom at this site, so a larger passivant may have less room than one that was there as the insulator grew. In HSE06's charge −1 the passivant has left the defect's own atoms, and bonds to Si124. In HSE06's charge −2 the passivant has left the defect's own atoms, and bonds to Si124. Bare: In HSE06 charge 0 has a partly filled orbital. With the passivant: In HSE06's charge −1 and −2 every held start rebonded, so that the defect left the site at which it was made, or spread into the glass. A level to a charge that stayed includes that rearrangement, which needn't be undone when the carrier returns.", "HSE06": 2.34, "HISS": 2.36, "r²SCAN": 2.61}, {"member": "a dangling bond on Si, backed by three O, at H113, 3.6 Å into the amorphous SiO₂ from interface 2, strained Si₀.₇₅Ge₀.₂₅(001) under SiO₂", "note": "The stack was built round an H atom at this site, so a larger passivant may have less room than one that was there as the insulator grew. Bare: In r²SCAN the search found a lower electronic state for charge −1, whose energy is given without a relaxation of its own. Bare: In charge 0 the atoms ended in different forms in HSE06 and r²SCAN, so part of their difference is one of structure.", "HSE06": 6.94, "HISS": 7.09, "r²SCAN": 7.04}, {"member": "a dangling bond on Si, backed by three Si, at H110, 0.8 Å into the Si₀.₇₅Ge₀.₂₅ from interface 2, strained Si₀.₇₅Ge₀.₂₅(001) under SiO₂", "note": "The stack was built round an H atom at this site, so a larger passivant may have less room than one that was there as the insulator grew.", "HSE06": 5.49, "HISS": 5.62, "r²SCAN": 5.66}, {"member": "a dangling bond on Si, backed by two Si and one Ge (a centre of the Pb family), at H106, 0.9 Å into the Si₀.₇₅Ge₀.₂₅ from interface 1, strained Si₀.₇₅Ge₀.₂₅(001) under SiO₂", "note": "The stack was built round an H atom at this site, so a larger passivant may have less room than one that was there as the insulator grew.", "HSE06": 5.62, "HISS": 5.74, "r²SCAN": 5.76}, {"member": "a dangling bond on Si, backed by two Si and one Ge (a model of the Pb1 centre), at H109, 1.0 Å into the Si₀.₇₅Ge₀.₂₅ from interface 1, strained Si₀.₇₅Ge₀.₂₅(001) under SiO₂", "note": "The stack was built round an H atom at this site, so a larger passivant may have less room than one that was there as the insulator grew.", "HSE06": 5.36, "HISS": 5.46, "r²SCAN": 5.52}, {"member": "a dangling bond on Si, backed by two Si and one O, at H111, 0.8 Å into the Si₀.₇₅Ge₀.₂₅ from interface 2, strained Si₀.₇₅Ge₀.₂₅(001) under SiO₂", "note": "The stack was built round an H atom at this site, so a larger passivant may have less room than one that was there as the insulator grew.", "HSE06": 5.63, "HISS": 5.74, "r²SCAN": 5.83}], "agreement": {"margin": 0.05, "all methods": {"on_each_member's_sign": {"agree": 6, "disagree": 0}, "on_each_pair's_order": {"agree": 14, "disagree": 0, "too_close_to_tell": 1}}, "HISS against HSE06": {"on_each_member's_sign": {"agree": 6, "disagree": 0}, "on_each_pair's_order": {"agree": 14, "disagree": 0, "too_close_to_tell": 1}, "mean_difference": 0.105, "mean_absolute_difference_as_percent_of_the_mean_size": 2.0, "mean_absolute_difference_in_changes_between_members_as_percent_of_their_mean_size": 3.1}, "r²SCAN against HSE06": {"on_each_member's_sign": {"agree": 6, "disagree": 0}, "on_each_pair's_order": {"agree": 14, "disagree": 0, "too_close_to_tell": 1}, "mean_difference": 0.173, "mean_absolute_difference_as_percent_of_the_mean_size": 3.3, "mean_absolute_difference_in_changes_between_members_as_percent_of_their_mean_size": 4.3}}}, {"quantity": "the energy that passivation takes up, in eV, with atoms exchanged with their elements and the Fermi level at mid-gap in Si₀.₇₅Ge₀.₂₅", "methods_and_checks": ["Plane-wave PAW DFT, with waves that fade out about a cutoff of 510 eV and end at 561, the one k-point (¼, ¼, ¼) and 0.01 eV of Gaussian smearing. The meta-GGA r²SCAN and the screened hybrid HSE06 each relaxed all the atoms, at a fixed lattice. The learned potential PET-MAD proposed the forms. Each defect is in its lowest held charge, and a group such as OH is whole unless a note says otherwise. A layer's band edges are calculated apart, in the same functional on a k-mesh, and lined up by the potential at its inner atoms. They are the bulk material's, and lack a thin layer's confinement, though a monolayer's are those of the lone sheet. A crystal's have r²SCAN's shift from spin–orbit coupling, which nothing else has, and a glass's lie in the tails of its bands. Against 10 measured activation energies of H₂'s reaction with dangling bonds and of the H's loss, with zero-point terms, HSE06 was 0.35 eV off on average (16% of their size). That missed our marks, but beat predicting no change between like cases. The others' mean misses were: HISS 0.36 eV (17%), r²SCAN 0.39 eV (18%). At the Si and Ge of a channel, its barriers counted from H₂ in the gas were on average 0.33 eV too low (21%), and its energies to free an H atom 0.48 eV too high (18%). Some of the measured barriers count from H₂ dissolved in the oxide, which could move that first error by 0.1 eV (6%) either way. Those are all in Si, SiGe, SiC or SiO₂, and no other material's, passivant's or step's energy was checked. r²SCAN's anharmonic X–H stretches were on average 2.6% from 12 measured ones, some of them on free surfaces. That failed our check, as it did no better between like cases than predicting no change. Against 10 measured levels of dangling bonds at Si and SiC under SiO₂, HSE06 was 0.58 eV off on average (28% of the gap). That failed our check, as it did no better between like cases than predicting no change. On Si its +1/0 levels were on average 0.31 eV too low (28%), and its 0/−1 levels 0.13 eV too high (12%). On SiC those of a C adatom over a second-layer C, which may not be the measured centre, were 2.01 eV too high (62%). Against 46 measured levels of main-group defects in bulk crystals, placed in the middle of such stacks' channels, HSE06 gave a value for 43, and was 0.13 eV off on average (7% of the gap). That missed our marks, but beat predicting no change between like cases. Against 24 measured levels of transition metals placed likewise, HSE06 was 0.18 eV off on average (13% of the gap). That passed our check. Against 9 measured levels in insulators, which are less surely assigned, HSE06 gave a value for 7, and was 0.54 eV off on average (8% of the insulator's calculated gap), mostly too low. That missed our marks, but beat predicting no change between like cases. Against 36 measured valence offsets at insulators, HSE06 was 0.73 eV off on average (36% of their size), mostly too low. That missed our marks, but beat predicting no change between like cases. HSE06's isotropic hyperfine couplings were a median of 22% from 9 measured ones. That missed our marks, but beat predicting no change between like cases. On SiO₂ on strained Si₀.₇₅Ge₀.₂₅(001): The disorder of so small a cell leaves a built-in field of about 0.5 V/nm in the film, in HSE06, which shifts its levels with depth. The alloy's order has two planes of pure Si and two of half Ge in turn, which a trend with depth will follow. The three planes beside interface 2 have no Ge."], "members": [{"member": "a dangling bond on O, backed by one Si, at H115, 5.4 Å into the amorphous SiO₂ from interface 1, strained Si₀.₇₅Ge₀.₂₅(001) under SiO₂", "note": "At mid-gap HSE06 has the charge −1 when bare, and −1 with the passivant. The stack was built round an H atom at this site, so a larger passivant may have less room than one that was there as the insulator grew. In HSE06's charge −1 the passivant has left the defect's own atoms, and bonds to Si124. In HSE06's charge −2 the passivant has left the defect's own atoms, and bonds to Si124. Bare: In HSE06 charge 0 has a partly filled orbital. With the passivant: In HSE06's charge −1 and −2 every held start rebonded, so that the defect left the site at which it was made, or spread into the glass. A level to a charge that stayed includes that rearrangement, which needn't be undone when the carrier returns.", "HSE06": -1.57, "HISS": -1.71, "r²SCAN": -1.76}, {"member": "a dangling bond on Si, backed by three O, at H113, 3.6 Å into the amorphous SiO₂ from interface 2, strained Si₀.₇₅Ge₀.₂₅(001) under SiO₂", "note": "The stack was built round an H atom at this site, so a larger passivant may have less room than one that was there as the insulator grew. Bare: In r²SCAN the search found a lower electronic state for charge −1, whose energy is given without a relaxation of its own. Bare: In charge 0 the atoms ended in different forms in HSE06 and r²SCAN, so part of their difference is one of structure.", "HSE06": -6.17, "HISS": -6.44, "r²SCAN": -6.18}, {"member": "a dangling bond on Si, backed by three Si, at H110, 0.8 Å into the Si₀.₇₅Ge₀.₂₅ from interface 2, strained Si₀.₇₅Ge₀.₂₅(001) under SiO₂", "note": "The stack was built round an H atom at this site, so a larger passivant may have less room than one that was there as the insulator grew.", "HSE06": -4.72, "HISS": -4.97, "r²SCAN": -4.8}, {"member": "a dangling bond on Si, backed by two Si and one Ge (a centre of the Pb family), at H106, 0.9 Å into the Si₀.₇₅Ge₀.₂₅ from interface 1, strained Si₀.₇₅Ge₀.₂₅(001) under SiO₂", "note": "The stack was built round an H atom at this site, so a larger passivant may have less room than one that was there as the insulator grew.", "HSE06": -4.84, "HISS": -5.09, "r²SCAN": -4.9}, {"member": "a dangling bond on Si, backed by two Si and one Ge (a model of the Pb1 centre), at H109, 1.0 Å into the Si₀.₇₅Ge₀.₂₅ from interface 1, strained Si₀.₇₅Ge₀.₂₅(001) under SiO₂", "note": "The stack was built round an H atom at this site, so a larger passivant may have less room than one that was there as the insulator grew.", "HSE06": -4.58, "HISS": -4.82, "r²SCAN": -4.66}, {"member": "a dangling bond on Si, backed by two Si and one O, at H111, 0.8 Å into the Si₀.₇₅Ge₀.₂₅ from interface 2, strained Si₀.₇₅Ge₀.₂₅(001) under SiO₂", "note": "The stack was built round an H atom at this site, so a larger passivant may have less room than one that was there as the insulator grew.", "HSE06": -4.85, "HISS": -5.09, "r²SCAN": -4.98}], "agreement": {"margin": 0.05, "all methods": {"on_each_member's_sign": {"agree": 6, "disagree": 0}, "on_each_pair's_order": {"agree": 14, "disagree": 0, "too_close_to_tell": 1}}, "HISS against HSE06": {"on_each_member's_sign": {"agree": 6, "disagree": 0}, "on_each_pair's_order": {"agree": 14, "disagree": 0, "too_close_to_tell": 1}, "mean_difference": -0.232, "mean_absolute_difference_as_percent_of_the_mean_size": 5.2, "mean_absolute_difference_in_changes_between_members_as_percent_of_their_mean_size": 2.9}, "r²SCAN against HSE06": {"on_each_member's_sign": {"agree": 6, "disagree": 0}, "on_each_pair's_order": {"agree": 14, "disagree": 0, "too_close_to_tell": 1}, "mean_difference": -0.0917, "mean_absolute_difference_as_percent_of_the_mean_size": 2.1, "mean_absolute_difference_in_changes_between_members_as_percent_of_their_mean_size": 4.6}}}]}